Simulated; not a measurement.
{"material": "I4/mcm Nb₅Ge₃(110) on P4/mbm YB₄(100)", "family": "joints between two conductors", "design": {"substrate": "YB4", "film": "Nb5Ge3", "fit": 1}, "method": "One abrupt interface between two stoichiometric slabs in vacuum, at 0 K, with the film strained to the substrate. Indices are on the axes of each space group's standard setting. Each crystal was relaxed beforehand in r²SCAN+rVV10 in VASP. The learned potential PET-MAD ranked its faces and endings, and with D3 chose the arrangement, and but for magnetic metals and some other magnets set the film's thinning and inner displacements and each slab's far face, which DFT holds as they are. r²SCAN+rVV10 in our DFT code (PAW, 480 eV, dipole correction) relaxed up to 6 Å on each side of the interface, and the same atoms of each slab alone, for up to three pairs of endings. The values are those of the pair with the highest work of separation less the cost of its two cuts, which is the potential's less what the bare slabs gain in DFT.", "check_against_measurements": {"summary": "The works were compared with published values for 30 pairs. The 6 pairs of solid elements, whose values rest on estimated surface energies, were 0.27 J/m² off (root mean square), but the 24 of a metal on a carbide, nitride or boride, mostly measured as liquid drops and then raised by 28% (the median by which the solid metals' calculated surface energies exceed their liquids' measured surface tensions), were 1.3 J/m² too high on average, and their differences hardly beat predicting none (1.15 against 1.26 J/m²). The work functions of 41 faces, nearly all of elements, were 0.31 eV off, and 0.11 eV too low on average. Works between other compounds, and the distance, are unchecked. About a fifth of the library was added after this comparison: most of its magnets, ordered alloys and semimetals, every crystal of over 24 atoms, and those with Pr, Nd or a noble gas.", "properties": {"work of separation": {"bar": "missed, with an error in a change of 1.18 J/m², against a bar of 0.45 and 1.44 for predicting no change", "least_change_taken_as_resolved": "1.45 J/m²"}, "contact potential": {"bar": "missed, with an error in a change of 0.41 eV, against a bar of 0.30 and 0.82 for predicting no change", "least_change_taken_as_resolved": "0.45 eV"}}}, "warnings": ["Nothing tests how far the two crystals would react in time, or whether this interface could be grown. Other faces, endings or oxygen contents can give very different values."], "substrate": {"formula": "YB4", "space_group": "P4/mbm", "lattice_lengths_A": [7.096, 7.096, 4.013], "face": "(100)", "cells_in_the_ending": 1, "outer_planes_before_relaxing": "YB, B at 0.7 Å, B₃ at 1.2 Å, B at 1.6 Å", "on_the_relaxed_bare_face": "each element's outermost atom lies at a depth of 0.0 Å for B and 0.0 Å for Y", "bare_work_function_eV": 3.72}, "film": {"formula": "Nb5Ge3", "space_group": "I4/mcm", "lattice_lengths_A": [10.162, 10.162, 5.123], "face": "(110)", "cells_in_the_ending": 1, "outer_planes_before_relaxing": "Nb₂Ge, Nb₂ at 1.1 Å, Nb₂Ge₂ at 2.5 Å", "on_the_relaxed_bare_face": "each element's outermost atom lies at a depth of 0.0 Å for Ge and 0.1 Å for Nb", "note": "The lattice lengths are the unstrained crystal's, and the bare levels the strained film's.", "bare_work_function_eV": 3.76}, "fit": "3 cells of Nb₅Ge₃(110) on 4 of YB₄(100), with [1-1-3] along [01-2], in 113.9 Å² and 256 atoms; the film is strained by +4.5% and −1.2% in the plane and −0.7% along its normal", "values": {"work_of_separation_J_per_m2": 2.98, "shortest_distance_across_A": 2.19, "contact_potential_eV": 0.05}, "standard_errors": {}, "definitions": {"work_of_separation_J_per_m2": "The energy to part the interface into two relaxed slabs, with the film still strained.", "shortest_distance_across_A": "The shortest distance between an atom of the substrate and one of the film.", "contact_potential_eV": "The film's work function less the substrate's, on the bare faces that join."}, "search": ["the learned potential PET-MAD, with D3's dispersion, relaxed 30 placings of 3 pairs of endings, and has a work of separation of 3.16 J/m² for this one", "YB₄ ends, before relaxing and in one cell of its face, in YB, B at 0.7 Å, B₃ at 1.2 Å, B at 1.6 Å", "Nb₅Ge₃ ends, before relaxing and in one cell of its face, in Nb₂Ge, Nb₂ at 1.1 Å, Nb₂Ge₂ at 2.5 Å"], "other_endings": ["in the same DFT with Nb₅Ge₃ ending in Ge, Nb₂Ge at 1.1 Å, Nb₂ at 2.1 Å (the cut goes through a plane of Ge₂, and leaves it partly filled, with Ge), which ranks 0.15 J/m² behind: contact potential +0.84 eV and work of separation 2.81 J/m², with a bare work function of 4.56 eV for Nb₅Ge₃ and Ge–B nearest across (its joined cell's furthest atom, of Ge, moved 2.40 Å; less sure, for a rearranged joined cell)", "in the same DFT with Nb₅Ge₃ ending in Ge₂, Nb₂Ge at 1.1 Å, Nb₂ at 2.1 Å, which ranks 0.48 J/m² behind: contact potential +1.16 eV and work of separation 2.52 J/m², with a bare work function of 4.88 eV for Nb₅Ge₃ and Ge–B nearest across (its joined cell's furthest atom, of Ge, moved 0.36 Å)"], "bonding": "shortest distance across 2.19 Å (Ge–B, the film's atom first); contacts within 1.17 times their covalent radii and 0.7 Å of both atoms' shortest: Ge–B 0.9 per nm² at 2.19 Å, Nb–B 18.4 per nm² at 2.30–2.90 Å, Nb–Y 6.1 per nm² at 2.60–3.21 Å, Ge–Y 1.8 per nm² at 2.88–2.94 Å", "structure": {"cell_A": [[8.027, 7.096, 0.0], [-8.027, 7.096, 0.0], [0.0, 0.0, 40.96]], "symbols": "Y B B B B B B B B Y Y B B B B B B B B Y Y B B B B B B B B Y Y B B B B B B B B Y Y B B B B B B B B Y Y B B B B B B B B Y Y B B B B B B B B Y Y B B B B B B B B Y Y B B B B B B B B Y Y B B B B B B B B Y Y B B B B B B B B Y Y B B B B B B B B Y Y B B B B B B B B Y Y B B B B B B B B Y Y B B B B B B B B Y Y B B B B B B B B Y Ge Ge Nb Nb Ge Nb Nb Nb Nb Ge Ge Nb Nb Ge Nb Nb Ge Ge Nb Nb Ge Nb Nb Nb Nb Ge Ge Nb Nb Ge Nb Nb Ge Ge Nb Nb Ge Nb Nb Nb Nb Ge Ge Nb Nb Ge Nb Nb Ge Ge Nb Nb Ge Nb Nb Nb Nb Ge Ge Nb Nb Ge Nb Nb Ge Ge Nb Nb Ge Nb Nb Nb Nb Ge Ge Nb Nb Ge Nb Nb Ge Ge Nb Nb Ge Nb Nb Nb Nb Ge Ge Nb Nb Ge Nb Nb", "substrate_atoms": 160, "positions_from_the_learned_potential_A": [[-4.02, 8.43, 6.67], [-2.01, 10.21, 6.65], [6.02, 6.42, 7.45], [-2.01, 11.85, 7.48], [-3.2, 10.62, 7.83], [-0.82, 10.63, 7.83], [-2.01, 9.37, 8.22], [-2.01, 7.69, 8.51], [-2.01, 10.88, 9.12], [4.01, 5.74, 9.13], [-4.01, 9.37, 10.13], [-2.01, 7.36, 10.2], [-2.01, 11.27, 10.79], [6.02, 5.85, 11.16], [-0.81, 7.1, 11.43], [-3.2, 7.1, 11.43], [-2.01, 8.34, 11.7], [-2.01, 10.03, 12.04], [6.02, 6.82, 12.67], [4.01, 4.84, 12.72], [-4.01, 8.39, 13.68], [-2.01, 10.37, 13.73], [6.02, 6.48, 14.36], [-2.01, 11.89, 14.69], [-3.2, 10.64, 14.96], [-0.81, 10.64, 14.95], [-2.01, 9.4, 15.23], [-2.02, 7.72, 15.59], [-2.0, 10.91, 16.18], [3.99, 5.84, 16.27], [-3.97, 9.31, 17.27], [-2.02, 7.34, 17.25], [-1.99, 11.26, 17.84], [6.01, 5.89, 18.18], [-0.8, 7.04, 18.46], [-3.19, 7.13, 18.61], [-1.96, 8.32, 18.75], [-1.92, 9.97, 19.01], [6.13, 6.71, 19.79], [4.18, 4.81, 19.55], [-0.0, 1.33, 6.67], [2.0, 3.12, 6.65], [2.01, 6.42, 7.45], [2.01, 4.75, 7.48], [0.81, 3.53, 7.83], [3.19, 3.53, 7.83], [2.0, 2.28, 8.22], [-6.02, 7.69, 8.51], [2.0, 3.78, 9.12], [-0.0, 5.74, 9.13], [-0.0, 2.27, 10.13], [-6.02, 7.36, 10.2], [2.01, 4.18, 10.79], [2.01, 5.85, 11.16], [-4.82, 7.1, 11.43], [-7.22, 7.1, 11.43], [-6.02, 8.34, 11.7], [2.01, 2.93, 12.04], [2.01, 6.82, 12.67], [-0.0, 4.84, 12.72], [-0.0, 1.29, 13.68], [2.01, 3.27, 13.73], [2.01, 6.48, 14.36], [2.01, 4.79, 14.7], [0.81, 3.54, 14.97], [3.21, 3.55, 14.97], [2.01, 2.31, 15.24], [-5.99, 7.73, 15.61], [2.02, 3.81, 16.21], [0.01, 5.83, 16.23], [0.01, 2.24, 17.24], [-5.98, 7.41, 17.3], [2.07, 4.15, 17.91], [2.06, 5.85, 18.26], [-4.84, 7.16, 18.64], [-7.23, 7.15, 18.49], [-6.05, 8.38, 18.83], [2.12, 2.96, 19.2], [1.96, 6.75, 19.89], [0.01, 4.85, 19.51], [-0.0, 8.43, 6.67], [2.0, 10.21, 6.65], [-6.02, 6.42, 7.45], [2.01, 11.85, 7.48], [0.81, 10.62, 7.83], [3.19, 10.63, 7.83], [2.0, 9.37, 8.22], [2.0, 7.69, 8.51], [2.0, 10.88, 9.12], [-0.0, 12.83, 9.13], [-0.0, 9.37, 10.13], [2.01, 7.36, 10.2], [2.01, 11.27, 10.79], [-6.02, 5.85, 11.16], [3.2, 7.1, 11.43], [0.81, 7.1, 11.43], [2.01, 8.34, 11.7], [2.01, 10.03, 12.04], [-6.02, 6.82, 12.67], [0.0, 11.94, 12.72], [0.0, 8.39, 13.68], [2.01, 10.37, 13.73], [-6.02, 6.48, 14.36], [2.01, 11.89, 14.7], [0.81, 10.64, 14.96], [3.2, 10.64, 14.98], [2.01, 9.4, 15.24], [2.01, 7.72, 15.62], [2.0, 10.91, 16.21], [0.02, 12.95, 16.23], [0.0, 9.27, 17.19], [2.03, 7.36, 17.3], [1.94, 11.26, 17.9], [-6.04, 5.9, 18.24], [3.18, 7.12, 18.63], [0.82, 7.04, 18.49], [1.96, 8.33, 18.86], [1.78, 10.0, 19.22], [-6.16, 6.83, 19.86], [-0.08, 11.95, 19.43], [4.01, 8.43, 6.67], [-2.01, 3.12, 6.65], [-2.01, 6.42, 7.45], [-2.01, 4.75, 7.48], [-3.2, 3.53, 7.83], [-0.82, 3.53, 7.83], [-2.01, 2.28, 8.22], [6.02, 7.69, 8.51], [-2.01, 3.78, 9.12], [-4.01, 5.74, 9.13], [4.01, 9.37, 10.13], [6.02, 7.36, 10.2], [-2.01, 4.18, 10.79], [-2.01, 5.85, 11.16], [7.22, 7.1, 11.43], [4.82, 7.1, 11.43], [6.02, 8.34, 11.7], [-2.01, 2.93, 12.04], [-2.01, 6.82, 12.67], [-4.01, 4.84, 12.72], [4.01, 8.39, 13.68], [-2.01, 3.27, 13.73], [-2.01, 6.48, 14.36], [-2.01, 4.79, 14.71], [-3.21, 3.55, 14.97], [-0.81, 3.55, 14.98], [-2.02, 2.31, 15.24], [5.99, 7.74, 15.6], [-2.02, 3.8, 16.22], [-4.01, 5.84, 16.28], [3.96, 9.32, 17.3], [5.97, 7.4, 17.27], [-2.05, 4.12, 17.92], [-2.04, 5.84, 18.24], [7.22, 7.12, 18.45], [4.82, 7.14, 18.61], [6.05, 8.34, 18.82], [-2.03, 2.93, 19.18], [-1.95, 6.78, 19.82], [-4.13, 4.88, 19.54], [-3.6, 6.35, 34.31], [-0.93, 6.34, 34.31], [-2.26, 11.36, 33.28], [-2.26, 8.42, 33.28], [3.09, 2.79, 33.21], [-4.94, 7.41, 32.18], [3.09, 5.27, 32.18], [-3.62, 9.89, 30.81], [-0.91, 9.89, 30.81], [5.76, 5.14, 30.79], [-2.27, 7.54, 30.8], [3.09, 5.3, 29.34], [-4.94, 7.38, 29.34], [3.09, 2.79, 28.43], [-2.26, 8.45, 28.29], [-2.26, 11.33, 28.29], [-0.93, 6.34, 27.23], [-3.6, 6.34, 27.23], [3.08, 4.23, 26.19], [-4.93, 8.45, 26.16], [-2.32, 9.9, 26.02], [-2.26, 7.42, 25.1], [5.8, 5.3, 25.1], [-0.95, 9.88, 23.68], [-3.59, 9.94, 23.56], [3.24, 5.22, 23.75], [-4.91, 7.6, 23.59], [6.12, 5.44, 22.15], [-2.38, 7.23, 22.08], [-2.14, 9.98, 21.17], [-4.97, 8.56, 20.97], [2.5, 4.21, 21.49], [1.76, 6.35, 34.31], [4.42, 6.34, 34.31], [3.09, 11.36, 33.28], [3.09, 8.42, 33.28], [0.41, 9.89, 33.21], [0.42, 7.41, 32.18], [0.42, 12.37, 32.18], [1.73, 9.89, 30.81], [4.44, 9.89, 30.81], [-4.94, 5.14, 30.79], [3.08, 7.54, 30.8], [0.41, 12.4, 29.34], [0.41, 7.38, 29.34], [0.41, 9.89, 28.43], [3.09, 8.45, 28.29], [3.09, 11.33, 28.29], [4.43, 6.34, 27.23], [1.75, 6.34, 27.23], [0.4, 11.32, 26.21], [0.39, 8.43, 26.16], [3.06, 9.9, 26.09], [3.05, 7.41, 25.14], [-4.94, 5.32, 25.13], [4.45, 9.9, 23.8], [1.79, 9.84, 23.76], [0.39, 12.23, 23.72], [0.37, 7.59, 23.47], [-4.96, 5.27, 22.38], [2.89, 7.3, 22.13], [3.32, 9.82, 21.34], [-0.01, 8.25, 20.41], [0.88, 10.77, 21.56], [7.11, 6.35, 34.31], [-6.28, 6.34, 34.31], [0.42, 4.26, 33.28], [0.42, 1.33, 33.28], [-2.26, 2.79, 33.21], [5.77, 7.41, 32.18], [-2.26, 5.27, 32.18], [-0.94, 2.79, 30.81], [1.76, 2.79, 30.81], [0.41, 5.14, 30.79], [0.41, 0.45, 30.8], [-2.27, 5.3, 29.34], [5.76, 7.38, 29.34], [-2.27, 2.79, 28.43], [0.41, 1.36, 28.29], [0.41, 4.23, 28.29], [-6.28, 6.34, 27.23], [7.1, 6.34, 27.23], [-2.26, 4.22, 26.24], [5.78, 8.42, 26.18], [0.43, 2.8, 26.06], [-7.6, 7.38, 25.08], [0.4, 5.32, 25.13], [1.73, 2.81, 23.67], [-0.97, 2.77, 23.76], [-2.3, 5.18, 23.81], [5.61, 7.51, 23.64], [0.27, 5.23, 22.38], [-7.47, 7.17, 22.0], [0.24, 2.6, 21.33], [5.66, 8.52, 21.15], [-2.22, 4.11, 21.49]], "relaxed_positions_A": [[-4.02, 8.43, 6.67], [-2.01, 10.21, 6.65], [6.02, 6.42, 7.45], [-2.01, 11.85, 7.48], [-3.2, 10.62, 7.83], [-0.82, 10.63, 7.83], [-2.01, 9.37, 8.22], [-2.01, 7.69, 8.51], [-2.01, 10.88, 9.12], [4.01, 5.74, 9.13], [-4.01, 9.37, 10.13], [-2.01, 7.36, 10.2], [-2.01, 11.27, 10.79], [6.02, 5.85, 11.16], [-0.81, 7.1, 11.43], [-3.2, 7.1, 11.43], [-2.01, 8.34, 11.7], [-2.01, 10.03, 12.04], [6.02, 6.82, 12.67], [4.01, 4.84, 12.72], [-4.01, 8.39, 13.68], [-2.01, 10.37, 13.73], [6.02, 6.48, 14.36], [-2.01, 11.89, 14.7], [-3.2, 10.64, 14.97], [-0.81, 10.65, 14.96], [-2.0, 9.4, 15.24], [-2.0, 7.72, 15.6], [-2.0, 10.91, 16.19], [3.97, 5.81, 16.26], [-3.97, 9.29, 17.23], [-2.02, 7.34, 17.28], [-2.0, 11.27, 17.85], [6.02, 5.89, 18.19], [-0.8, 7.06, 18.53], [-3.2, 7.14, 18.63], [-1.97, 8.33, 18.79], [-1.96, 9.98, 19.02], [6.13, 6.67, 19.81], [4.2, 4.81, 19.57], [-0.0, 1.33, 6.67], [2.0, 3.12, 6.65], [2.01, 6.42, 7.45], [2.01, 4.75, 7.48], [0.81, 3.53, 7.83], [3.19, 3.53, 7.83], [2.0, 2.28, 8.22], [-6.02, 7.69, 8.51], [2.0, 3.78, 9.12], [-0.0, 5.74, 9.13], [-0.0, 2.27, 10.13], [-6.02, 7.36, 10.2], [2.01, 4.18, 10.79], [2.01, 5.85, 11.16], [-4.82, 7.1, 11.43], [-7.22, 7.1, 11.43], [-6.02, 8.34, 11.7], [2.01, 2.93, 12.04], [2.01, 6.82, 12.67], [0.0, 4.84, 12.72], [0.0, 1.29, 13.68], [2.01, 3.27, 13.73], [2.01, 6.48, 14.36], [2.01, 4.79, 14.7], [0.82, 3.54, 14.98], [3.2, 3.55, 14.97], [2.02, 2.3, 15.24], [-5.98, 7.72, 15.6], [2.01, 3.81, 16.22], [0.01, 5.8, 16.25], [0.01, 2.23, 17.21], [-5.98, 7.39, 17.29], [2.06, 4.16, 17.9], [2.06, 5.84, 18.26], [-4.85, 7.15, 18.64], [-7.23, 7.14, 18.49], [-6.06, 8.39, 18.81], [2.13, 2.95, 19.17], [2.0, 6.73, 19.9], [-0.01, 4.82, 19.52], [-0.0, 8.43, 6.67], [2.0, 10.21, 6.65], [-6.02, 6.42, 7.45], [2.01, 11.85, 7.48], [0.81, 10.62, 7.83], [3.19, 10.63, 7.83], [2.0, 9.37, 8.22], [2.0, 7.69, 8.51], [2.0, 10.88, 9.12], [-0.0, 12.83, 9.13], [-0.0, 9.37, 10.13], [2.01, 7.36, 10.2], [2.01, 11.27, 10.79], [-6.02, 5.85, 11.16], [3.2, 7.1, 11.43], [0.81, 7.1, 11.43], [2.01, 8.34, 11.7], [2.01, 10.03, 12.04], [-6.02, 6.82, 12.67], [0.0, 11.94, 12.72], [0.0, 8.39, 13.68], [2.01, 10.37, 13.73], [-6.02, 6.48, 14.36], [2.01, 11.89, 14.7], [0.81, 10.65, 14.97], [3.2, 10.64, 14.98], [2.0, 9.4, 15.25], [2.0, 7.72, 15.62], [2.0, 10.92, 16.22], [0.02, 12.92, 16.22], [0.0, 9.28, 17.18], [2.01, 7.35, 17.32], [1.97, 11.26, 17.9], [-6.04, 5.89, 18.23], [3.2, 7.12, 18.63], [0.82, 7.05, 18.55], [1.98, 8.33, 18.88], [1.85, 10.0, 19.19], [-6.17, 6.84, 19.85], [-0.07, 11.96, 19.43], [4.01, 8.43, 6.67], [-2.01, 3.12, 6.65], [-2.01, 6.42, 7.45], [-2.01, 4.75, 7.48], [-3.2, 3.53, 7.83], [-0.82, 3.53, 7.83], [-2.01, 2.28, 8.22], [6.02, 7.69, 8.51], [-2.01, 3.78, 9.12], [-4.01, 5.74, 9.13], [4.01, 9.37, 10.13], [6.02, 7.36, 10.2], [-2.01, 4.18, 10.79], [-2.01, 5.85, 11.16], [7.22, 7.1, 11.43], [4.82, 7.1, 11.43], [6.02, 8.34, 11.7], [-2.01, 2.93, 12.04], [-2.01, 6.82, 12.67], [-4.01, 4.84, 12.72], [4.01, 8.39, 13.68], [-2.01, 3.27, 13.73], [-2.01, 6.48, 14.36], [-2.01, 4.8, 14.7], [-3.2, 3.55, 14.98], [-0.82, 3.54, 14.98], [-2.02, 2.3, 15.24], [5.99, 7.73, 15.6], [-2.02, 3.8, 16.22], [-4.0, 5.81, 16.26], [3.95, 9.31, 17.26], [5.98, 7.39, 17.29], [-2.05, 4.14, 17.91], [-2.04, 5.85, 18.25], [7.21, 7.13, 18.47], [4.83, 7.14, 18.63], [6.05, 8.36, 18.81], [-2.04, 2.94, 19.18], [-1.96, 6.79, 19.86], [-4.13, 4.88, 19.55], [-3.61, 6.32, 34.36], [-0.94, 6.32, 34.36], [-2.27, 11.33, 33.33], [-2.27, 8.4, 33.33], [3.07, 2.76, 33.26], [-4.95, 7.38, 32.23], [3.08, 5.25, 32.23], [-3.63, 9.86, 30.86], [-0.93, 9.86, 30.86], [5.74, 5.11, 30.84], [-2.28, 7.52, 30.84], [3.07, 5.28, 29.39], [-4.96, 7.35, 29.39], [3.07, 2.77, 28.48], [-2.28, 8.42, 28.34], [-2.28, 11.3, 28.34], [-0.94, 6.31, 27.28], [-3.62, 6.31, 27.28], [3.09, 4.2, 26.23], [-4.95, 8.42, 26.2], [-2.33, 9.88, 26.03], [-2.28, 7.39, 25.12], [5.81, 5.29, 25.11], [-0.95, 9.89, 23.7], [-3.6, 9.92, 23.6], [3.13, 5.16, 23.78], [-4.9, 7.6, 23.6], [6.2, 5.47, 22.15], [-2.39, 7.26, 22.13], [-2.1, 10.01, 21.21], [-5.04, 8.56, 20.99], [2.48, 4.23, 21.47], [1.74, 6.32, 34.36], [4.41, 6.32, 34.36], [3.08, 11.33, 33.33], [3.08, 8.4, 33.33], [0.4, 9.86, 33.26], [0.4, 7.38, 32.23], [0.4, 12.34, 32.23], [1.72, 9.86, 30.86], [4.42, 9.86, 30.86], [-4.96, 5.11, 30.84], [3.07, 7.52, 30.84], [0.39, 12.37, 29.39], [0.39, 7.35, 29.39], [0.39, 9.86, 28.48], [3.07, 8.42, 28.34], [3.07, 11.3, 28.34], [4.41, 6.31, 27.28], [1.74, 6.31, 27.28], [0.38, 11.3, 26.25], [0.36, 8.4, 26.22], [3.05, 9.88, 26.11], [3.03, 7.37, 25.17], [-4.94, 5.3, 25.15], [4.43, 9.88, 23.84], [1.76, 9.8, 23.76], [0.44, 12.2, 23.76], [0.31, 7.56, 23.54], [-4.92, 5.23, 22.43], [2.87, 7.27, 22.2], [3.32, 9.78, 21.33], [0.04, 8.2, 20.56], [0.88, 10.8, 21.55], [7.09, 6.32, 34.36], [-6.29, 6.32, 34.36], [0.4, 4.24, 33.33], [0.4, 1.3, 33.33], [-2.28, 2.76, 33.26], [5.75, 7.38, 32.23], [-2.27, 5.25, 32.23], [-0.96, 2.77, 30.86], [1.75, 2.77, 30.86], [0.39, 5.11, 30.84], [0.39, 0.42, 30.84], [-2.28, 5.28, 29.39], [5.75, 7.35, 29.39], [-2.28, 2.77, 28.48], [0.4, 1.33, 28.34], [0.4, 4.2, 28.34], [-6.29, 6.31, 27.28], [7.09, 6.31, 27.28], [-2.27, 4.2, 26.27], [5.77, 8.39, 26.21], [0.44, 2.76, 26.09], [-7.61, 7.33, 25.13], [0.39, 5.29, 25.16], [1.73, 2.76, 23.7], [-0.98, 2.73, 23.82], [-2.31, 5.14, 23.82], [5.53, 7.51, 23.63], [0.25, 5.17, 22.44], [-7.37, 7.13, 22.0], [0.24, 2.58, 21.41], [5.66, 8.49, 21.12], [-2.22, 4.06, 21.49]], "largest_force_eV_per_A": 0.059}, "run_times": ["structure search with the learned potential PET-MAD and D3 (256 atoms): 606 s on 16 vCPUs (Intel Xeon).", "r²SCAN+rVV10 relaxation of a slab in our DFT code, 8 runs (96 to 256 atoms): 174 to 3,198 s each on 16 vCPUs (Intel Xeon).", "r²SCAN+rVV10 single point of a slab in our DFT code, 3 runs (256 atoms): 362 to 572 s each on 60 vCPUs (Intel Xeon).", "r²SCAN+rVV10 single point of a slab in our DFT code, 4 runs (96 to 160 atoms): 182 to 210 s each on 16 vCPUs (Intel Xeon)."]}